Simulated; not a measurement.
{"material": "amorphous SiO₂/largely crystalline HfO₂ with an oxide layer of Pa", "family": "dipole layers between amorphous silica and largely crystalline hafnia", "design": {"dopant": "Pa", "codopant": null, "share": 50}, "added_cations_1e14_per_cm2": {"Pa": 7.26}, "method": "Learned potentials made this structure. NEP89 quenched the two films, and PET-MAD relaxed them, and then, with every mass set to 25 u, melted the middle of the stack at 5000 K, held it at 3200 K for 4.5 ps, cooled it to 1400 K in 9 ps and then to 100 K, and relaxed it. r²SCAN at 500 eV (PAW, Γ point, dipole correction) then relaxed it for up to 12 steps, towards 0.12 eV/Å. Atoms tagged 0 stayed where the potentials put them, and those tagged 2 moved as one body. The undoped stacks' and crystalline oxides' values were calculated beforehand in the DFT code, with the same PAW files. A threshold shift is the vacuum step of a blank, which is the same stack with a layer of HfO₂, less this stack's.", "check_against_measurements": "This method missed its check: for six elements, differences between mean shifts were 0.32 V off, where 0.25 was allowed and predicting no change gives 0.44. That supports a large change's direction, and not its size. The other quantities are unchecked. No measured shift was compared for Pa.", "limits": "There is no silicon channel, gate metal or fixed charge, and the layer was put at the interface by hand. The potentials have no explicit long-range electrostatics. PET-MAD's energies favour large dipoles more than r²SCAN's do, so it probably exaggerates differences between layers. The slab's free faces can set its gap. The melt's height is fixed by an assumed volume for each oxide, which the added thickness mostly repeats.", "note": "This is one small glass. Its step scatters from glass to glass by 0.6 to 1.2 V, depending on the layer, so only the mean of many is a prediction. A state's shares are as the DFT code divides it among the atoms, and another division would give other shares.", "zero_of_the_shifts": "The blank only adds HfO₂ to HfO₂, which should shift nothing, yet its vacuum step lies 0.26 ± 0.05 V from that of the stack with no layer, for an unknown cause. So the zero of these shifts is unsure by about that much, and those from the blank were mostly more negative than the measured ones.", "threshold_shift_of_all_cells_V": {"mean": -0.263, "standard_error": 0.056, "cells": 127, "mean_from_the_stack_with_no_layer": 0.001}, "r2SCAN": {"vacuum_step_hafnia_less_silica_eV": -1.193, "slab_gap_eV": 2.927, "highest_filled_state_shares": {"O": 0.7, "Si": 0.0, "Hf": 0.01, "Pa": 0.3}, "lowest_empty_state_shares": {"O": 0.1, "Si": 0.0, "Hf": 0.0, "Pa": 0.89}, "threshold_shift_V": -0.391, "largest_force_left_eV_per_angstrom": 0.084, "dopants": {"Pa": {"effective_coordination_number": 5.35, "oxygen_bond_angstrom": 2.163, "share_of_its_oxygens_on_Si": 0.39, "share_of_its_oxygens_on_Hf": 0.36}}, "Si_O_Si_bridges": 41, "oxygens_on_one_Si": 14, "O_O_bonds": 0}, "structure_from_the_learned_potentials": {"cell_angstrom": [10.5, 10.5, 30.0], "elements": "O O Si O O O O Si O O O Si O O O Si O Si Si O O O O O O O Si O Si Si O O O Si O O Si O Si O Si O O O O Si O O Si O Si O O O O Si O O Si O O Si Si O O Si Si O Si Si O O O Hf O Hf O Hf Hf Hf Hf Hf O O O O O Hf O O O O O O O Hf O Hf O Hf O Hf O O Hf O Hf O Hf O O O Hf O O O O Hf O O O O O Hf O Hf Hf O O O Hf O Hf O O O O Hf O Hf O O O O Pa O Pa O O O O Pa O O Pa O O O O O O O O Pa O Pa O O Pa Pa O O", "tags": "0111011001111001111101001101100101010000011001100000110001111011000011011112221212222212111212112221222111221211112221221212112112111111222221211111111111111111111111111111", "positions_angstrom": [[8.967, 6.445, 8.396], [9.258, 5.458, 15.944], [1.475, 3.438, 14.943], [5.156, 6.785, 9.975], [9.405, 0.626, 8.282], [8.158, 4.087, 13.1], [9.073, 4.922, 10.474], [9.169, 3.607, 6.527], [5.308, 5.463, 5.568], [7.341, 0.922, 12.95], [5.653, 1.935, 15.299], [5.606, 5.372, 13.668], [3.712, 8.14, 12.488], [7.286, 8.563, 8.16], [1.901, 3.538, 7.809], [3.035, 2.31, 17.128], [8.138, 0.08, 10.536], [2.044, 4.339, 9.215], [9.498, 10.347, 9.669], [2.99, 9.424, 9.967], [4.008, 9.13, 7.649], [3.614, 4.75, 9.386], [6.119, 5.39, 8.001], [0.86, 5.498, 9.069], [4.609, 10.452, 11.685], [9.152, 9.389, 15.474], [3.455, 10.267, 8.644], [8.791, 2.467, 11.212], [3.319, 9.403, 11.58], [6.698, 5.622, 6.449], [3.082, 10.198, 5.487], [0.319, 0.281, 10.438], [2.336, 0.606, 7.82], [0.563, 0.15, 12.039], [7.866, 4.524, 6.102], [0.844, 1.684, 12.457], [9.377, 0.523, 6.655], [7.292, 7.122, 6.093], [1.704, 3.716, 6.206], [3.676, 7.601, 5.353], [1.979, 0.696, 6.226], [1.955, 9.902, 12.293], [1.565, 4.828, 15.705], [3.804, 6.419, 7.533], [4.608, 0.813, 9.167], [1.288, 3.175, 12.075], [6.244, 1.922, 10.822], [8.884, 2.026, 6.203], [8.414, 7.812, 9.07], [9.402, 3.874, 8.112], [4.685, 5.792, 8.724], [0.396, 0.261, 6.078], [1.688, 3.456, 10.53], [0.056, 4.169, 12.373], [2.661, 4.949, 5.644], [9.754, 5.168, 9.017], [0.123, 4.007, 5.845], [8.238, 1.423, 16.082], [7.638, 1.36, 11.418], [6.147, 5.91, 12.25], [7.688, 7.291, 10.412], [7.172, 8.71, 6.526], [9.068, 3.965, 11.776], [3.756, 2.236, 11.526], [8.358, 9.813, 6.157], [4.127, 9.036, 6.032], [3.829, 6.07, 5.95], [2.122, 2.226, 5.65], [6.261, 7.139, 11.179], [4.768, 1.281, 10.716], [5.762, 9.239, 5.86], [9.653, 8.767, 9.369], [0.537, 1.76, 20.535], [1.837, 6.29, 16.977], [3.915, 1.706, 20.443], [3.853, 9.443, 23.112], [0.352, 5.562, 24.592], [2.1, 1.606, 24.215], [3.761, 8.71, 18.784], [7.348, 4.199, 23.122], [5.64, 5.68, 20.589], [2.101, 6.859, 24.22], [9.091, 5.609, 22.64], [7.353, 8.007, 24.647], [9.089, 0.358, 22.629], [0.351, 8.005, 24.643], [2.052, 9.866, 18.962], [0.351, 4.196, 23.117], [9.713, 10.087, 18.7], [7.276, 6.943, 20.822], [8.933, 7.556, 19.082], [5.604, 8.329, 22.831], [1.202, 10.377, 16.281], [2.1, 5.608, 22.637], [0.288, 6.993, 20.752], [0.393, 8.475, 19.288], [7.348, 2.754, 24.644], [7.35, 9.445, 23.112], [9.097, 3.083, 22.828], [9.026, 5.97, 20.538], [9.1, 8.329, 22.828], [0.35, 9.444, 23.114], [7.345, 0.312, 24.586], [1.501, 4.952, 18.673], [7.001, 8.354, 19.321], [0.424, 4.418, 20.986], [9.096, 1.608, 24.214], [5.599, 3.082, 22.831], [2.296, 0.577, 20.559], [5.602, 5.611, 22.638], [4.7, 6.391, 14.557], [3.927, 1.013, 17.353], [0.324, 3.328, 19.21], [7.462, 9.727, 20.78], [3.852, 0.309, 24.585], [2.102, 3.079, 22.825], [0.351, 2.752, 24.638], [9.249, 0.631, 20.405], [5.598, 0.359, 22.627], [3.851, 8.004, 24.642], [5.48, 9.835, 19.046], [2.101, 8.329, 22.828], [5.133, 7.358, 19.578], [5.602, 6.858, 24.225], [3.644, 0.137, 14.342], [7.504, 3.238, 19.182], [5.599, 1.605, 24.215], [6.081, 9.546, 14.896], [3.772, 4.932, 20.953], [0.343, 0.311, 24.585], [5.683, 0.779, 20.446], [6.614, 5.002, 14.925], [1.961, 5.772, 20.49], [5.803, 4.466, 19.03], [0.294, 9.71, 21.004], [9.139, 4.604, 19.055], [7.348, 5.562, 24.602], [9.1, 6.859, 24.224], [3.848, 2.751, 24.644], [3.851, 4.196, 23.119], [2.098, 0.356, 22.632], [4.339, 8.983, 16.863], [3.851, 5.561, 24.594], [0.299, 7.574, 17.348], [10.06, 0.615, 16.6], [2.238, 7.599, 15.419], [5.421, 5.151, 16.983], [7.982, 7.425, 14.403], [7.315, 3.771, 17.086], [4.909, 3.928, 13.431], [3.95, 3.657, 17.176], [3.906, 8.46, 14.715], [3.762, 9.606, 20.962], [9.825, 9.936, 12.768], [8.333, 3.686, 15.231], [6.293, 1.657, 18.548], [2.181, 3.526, 13.423], [7.41, 9.253, 17.464], [6.845, 6.688, 17.473], [2.59, 2.368, 15.517], [1.629, 2.311, 17.968], [7.381, 4.436, 20.988], [2.26, 7.359, 19.218], [4.29, 1.949, 13.704], [10.499, 2.764, 15.163], [7.822, 9.314, 13.541], [3.806, 6.444, 17.342], [9.235, 2.093, 18.726], [5.935, 0.327, 16.802], [8.666, 7.461, 16.455], [7.497, 1.797, 20.713], [6.384, 8.457, 12.135]]}, "structure_after_r2SCAN": {"cell_angstrom": [10.5, 10.5, 30.0], "elements": "O O Si O O O O Si O O O Si O O O Si O Si Si O O O O O O O Si O Si Si O O O Si O O Si O Si O Si O O O O Si O O Si O Si O O O O Si O O Si O O Si Si O O Si Si O Si Si O O O Hf O Hf O Hf Hf Hf Hf Hf O O O O O Hf O O O O O O O Hf O Hf O Hf O Hf O O Hf O Hf O Hf O O O Hf O O O O Hf O O O O O Hf O Hf Hf O O O Hf O Hf O O O O Hf O Hf O O O O Pa O Pa O O O O Pa O O Pa O O O O O O O O Pa O Pa O O Pa Pa O O", "tags": "0111011001111001111101001101100101010000011001100000110001111011000011011112221212222212111212112221222111221211112221221212112112111111222221211111111111111111111111111111", "positions_angstrom": [[8.967, 6.445, 8.396], [9.568, 5.658, 15.76], [1.788, 3.673, 14.9], [5.174, 6.811, 9.963], [9.405, 0.626, 8.282], [8.11, 3.989, 12.99], [9.081, 4.943, 10.475], [9.169, 3.607, 6.527], [5.308, 5.463, 5.568], [7.401, 0.944, 12.82], [5.944, 2.105, 15.148], [5.795, 5.49, 13.644], [3.802, 8.207, 12.466], [7.286, 8.563, 8.16], [1.901, 3.538, 7.809], [3.43, 2.643, 17.062], [8.256, 0.011, 10.542], [2.044, 4.346, 9.207], [9.6, 10.314, 9.635], [3.017, 9.411, 9.961], [4.008, 9.13, 7.649], [3.614, 4.759, 9.389], [6.119, 5.39, 8.001], [0.86, 5.498, 9.069], [4.7, 10.504, 11.614], [9.44, 9.576, 15.34], [3.455, 10.267, 8.644], [8.921, 2.442, 11.096], [3.417, 9.453, 11.545], [6.698, 5.622, 6.449], [3.082, 10.198, 5.487], [0.438, 0.285, 10.368], [2.336, 0.606, 7.82], [0.697, 0.211, 11.969], [7.866, 4.524, 6.102], [0.885, 1.737, 12.454], [9.377, 0.523, 6.655], [7.292, 7.122, 6.093], [1.704, 3.716, 6.206], [3.676, 7.601, 5.353], [1.979, 0.696, 6.226], [2.098, 10.021, 12.282], [1.936, 5.105, 15.557], [3.804, 6.419, 7.533], [4.608, 0.813, 9.167], [1.306, 3.233, 12.072], [6.39, 1.911, 10.628], [8.884, 2.026, 6.203], [8.414, 7.812, 9.07], [9.402, 3.874, 8.112], [4.685, 5.792, 8.724], [0.396, 0.261, 6.078], [1.693, 3.459, 10.524], [0.038, 4.173, 12.411], [2.661, 4.949, 5.644], [9.754, 5.168, 9.017], [0.123, 4.007, 5.845], [8.525, 1.723, 15.882], [7.743, 1.359, 11.297], [6.26, 5.913, 12.176], [7.72, 7.347, 10.434], [7.172, 8.71, 6.526], [9.084, 3.934, 11.722], [3.993, 2.371, 11.488], [8.358, 9.813, 6.157], [4.127, 9.036, 6.032], [3.829, 6.07, 5.95], [2.122, 2.226, 5.65], [6.278, 7.185, 11.159], [4.884, 1.326, 10.657], [5.762, 9.239, 5.86], [9.701, 8.735, 9.328], [0.925, 2.069, 20.401], [2.247, 6.555, 16.853], [4.318, 2.021, 20.286], [4.27, 9.78, 22.948], [0.768, 5.898, 24.428], [2.517, 1.943, 24.051], [4.151, 9.001, 18.649], [7.765, 4.536, 22.958], [6.049, 5.996, 20.439], [2.518, 7.195, 24.056], [9.508, 5.946, 22.476], [7.77, 8.343, 24.482], [9.506, 0.695, 22.465], [0.768, 8.341, 24.478], [2.447, 10.156, 18.81], [0.768, 4.532, 22.953], [10.117, 10.371, 18.572], [7.69, 7.26, 20.672], [9.326, 7.845, 18.905], [6.021, 8.665, 22.667], [1.491, 10.703, 16.074], [2.517, 5.945, 22.472], [0.688, 7.292, 20.59], [0.8, 8.768, 19.154], [7.765, 3.09, 24.48], [7.767, 9.781, 22.948], [9.514, 3.419, 22.664], [9.428, 6.275, 20.375], [9.517, 8.665, 22.664], [0.767, 9.78, 22.949], [7.762, 0.648, 24.422], [1.888, 5.242, 18.528], [7.404, 8.668, 19.189], [0.829, 4.727, 20.828], [9.513, 1.945, 24.05], [6.016, 3.419, 22.666], [2.692, 0.901, 20.386], [6.019, 5.947, 22.474], [5.038, 6.596, 14.567], [4.35, 1.374, 17.3], [0.709, 3.626, 19.071], [7.865, 10.046, 20.635], [4.269, 0.646, 24.421], [2.519, 3.416, 22.661], [0.768, 3.089, 24.473], [9.647, 0.945, 20.265], [6.015, 0.696, 22.462], [4.268, 8.34, 24.478], [5.879, 10.134, 18.888], [2.518, 8.666, 22.664], [5.542, 7.666, 19.438], [6.019, 7.194, 24.061], [3.906, 0.295, 14.257], [7.894, 3.539, 19.028], [6.016, 1.941, 24.051], [6.399, 9.717, 14.816], [4.184, 5.247, 20.792], [0.76, 0.648, 24.421], [6.079, 1.087, 20.297], [6.877, 5.113, 14.826], [2.365, 6.065, 20.335], [6.208, 4.792, 18.868], [0.705, 10.016, 20.848], [9.533, 4.898, 18.9], [7.764, 5.899, 24.438], [9.516, 7.196, 24.06], [4.264, 3.088, 24.48], [4.268, 4.532, 22.955], [2.515, 0.693, 22.468], [4.707, 9.361, 16.733], [4.268, 5.898, 24.43], [0.683, 7.794, 17.222], [10.337, 0.844, 16.487], [2.595, 7.872, 15.328], [5.795, 5.485, 16.854], [8.256, 7.582, 14.374], [7.65, 4.045, 16.957], [4.922, 4.142, 13.515], [4.274, 4.032, 17.107], [4.271, 8.682, 14.617], [4.175, 9.935, 20.787], [9.97, 9.964, 12.674], [8.662, 3.884, 15.126], [6.712, 1.927, 18.422], [2.288, 3.63, 13.319], [7.819, 9.574, 17.344], [7.237, 6.994, 17.323], [2.961, 2.654, 15.452], [2.045, 2.594, 17.91], [7.787, 4.76, 20.824], [2.663, 7.65, 19.082], [4.53, 2.116, 13.638], [10.834, 3.008, 15.238], [8.002, 9.388, 13.408], [4.208, 6.814, 17.221], [9.626, 2.38, 18.56], [6.292, 0.588, 16.712], [9.086, 7.708, 16.352], [7.902, 2.121, 20.578], [6.413, 8.468, 12.176]]}, "run_times": ["melt and quench of 2 cells with the learned potential PET-MAD, 64 runs (172 atoms): 2,159 to 5,336 s each on 4 vCPUs (AMD EPYC, Intel Xeon).", "r²SCAN relaxation, 128 runs (172 atoms): 265 to 5,356 s each on 16 vCPUs (AMD EPYC, Intel Xeon).", "HSE06 single point, 4 runs (172 atoms): 489 to 1,378 s each on 16 vCPUs (AMD EPYC, Intel Xeon)."]}